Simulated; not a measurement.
{"formula": "CdCo2F6", "space_group": "P-31m", "property": "lattice thermal conductivity", "of": {"temperature_K": 300}, "method": {"name": "the phonons' Boltzmann equation with three-phonon, four-phonon and isotope scattering but none by spins, and wave-like tunnelling between branches, on forces from r²SCAN+U", "program": "The DFT code, phono3py 4.13 and FourPhonon 1.3, with our own scripts for the force constants", "known_error": "In our test of r²SCAN near 300 K on 44 crystals that are bonded in three dimensions, it lay typically 13% above single crystals' measured values and 50% above polycrystals', and one in ten was off by a factor of 2. None of those was a metal or a magnet, or held hydrogen."}, "notes": ["The crystal is taken as perfectly ordered, and any mixing of its elements on one kind of site, as in a solid solution, would usually lower the conductivity, and greatly if their masses differ widely.", "The conductivity is a mean over directions, for the perfect lattice as it is at 0 K, whether or not that survives to this temperature.", "The force constants were fitted to the forces in 52 randomly displaced supercells, with Born charges found by perturbation theory with PBEsol+U, on the crystal as relaxed in that, with a U of 3.32 eV on Co.", "The forces are those of the antiferromagnetic state that was calculated, at 0 K. Heat that the spins carry is left out, and so is their scattering of phonons. That scattering would lower the lattice's part, above all where the spins are disordered. In our test at 300 K, MnF₂, MnO and MnTe, and NiO and Fe₂O₃ with a U, came out at 0.7 to 1.4 times their measured conductivities, but Cr₂O₃ at 3.4 times.", "The strongest bonds set the cubic forces' share, which says little of a loosely held atom.", "The carriers' medians are weighted by the heat that each mode carries, and that of the free path needn't be the product of the other two. These medians follow whichever modes still carry the heat, so more scattering can raise them.", "Branches are counted from the lowest at each wavevector.", "The phonons' mesh has 1,331 wavevectors, and a listed mode's share of the heat is that of all its equivalent wavevectors together. The modes nearest Γ also stand for the longer waves that the mesh misses, so their shares, and those of the lowest frequencies, depend on the mesh.", "Tunnelling between branches is in the conductivity, and is left out of the shares of the heat and of the medians.", "The heat capacity and the diffusivity too are the vibrations' alone.", "Wavevectors q are in the reciprocal axes of the conventional cell.", "The remaining notes are on the crystal's structure and ground state.", "In our tests on five chlorides and bromides, the gap in r²SCAN with a U was up to 1.5 eV too narrow. We have tested no fluoride, whose gap may be several eV too narrow.", "r²SCAN+U can choose the wrong magnetic order, or give one to a crystal that really has none."], "caution": "The crystal's structure or ground state is in some doubt; see the notes after the results.", "structure": {"cell": {"a": 5.327, "c": 4.681}, "sites": [["Cd", "1a", 0, 0, 0], ["Co", "2d", "1/3", "2/3", 0.5], ["F", "6k", 0.3471, 0, 0.2719]], "relaxed_in": "r²SCAN+U (U = 2.3 eV on Co)", "starting_structure": "a calculated one from the Alexandria database"}, "values": {"conductivity_W_per_m_K": 5.1, "conductivity_by_axis_W_per_m_K": {"a": 5.3, "b": 5.3, "c": 4.5}, "isotopically_pure_conductivity_W_per_m_K": 5.1, "conductivity_in_100_nm_grains_W_per_m_K": 3.7, "conductivity_by_axis_within_one_100_nm_grain_W_per_m_K": {"a": 3.9, "b": 3.9, "c": 3.4}, "frequency_below_which_heat_is_carried_in_100_nm_grains_cm-1": {"50%": 68, "90%": 190}, "percent_of_heat_by_the_lowest_three_branches_in_100_nm_grains": 70, "lattice_thermal_diffusivity_mm2_per_s": 1.8, "isochoric_heat_capacity_MJ_per_m3_K": 2.81, "heat_carriers": {"median_free_path_nm": 24, "median_speed_km_per_s": 2.3, "median_lifetime_ps": 8.6, "percent_of_heat_capacity_that_carries_half_the_heat": 1.3}, "frequency_below_which_heat_is_carried_cm-1": {"50%": 57, "90%": 150}, "percent_of_heat_by_frequency_cm-1": {"0 to 25": 15, "25 to 50": 30, "50 to 75": 22, "75 to 100": 12, "100 to 125": 7, "125 to 150": 4, "150 to 175": 2, "175 to 200": 1, "200 to 225": 1, "225 to 250": 1, "over 250": 4}, "percent_of_heat_by_branch": {"1": 30, "2": 27, "3": 21, "4": 2, "5": 3, "6": 4, "7 to 27": 13}, "modes_that_carry_the_most_heat": [{"branch": 3, "at": "q = (1/11, 0, 0)", "equivalent_wavevectors": 6, "frequency_cm-1": 36, "speed_km_per_s": 5.3, "lifetime_ps": 28, "percent_of_heat": 4.8}, {"branch": 3, "at": "q = (1/11, 0, 1/11)", "equivalent_wavevectors": 12, "frequency_cm-1": 49, "speed_km_per_s": 5.1, "lifetime_ps": 13, "percent_of_heat": 3.6}, {"branch": 1, "at": "q = (1/11, 0, 1/11)", "equivalent_wavevectors": 12, "frequency_cm-1": 18, "speed_km_per_s": 2.0, "lifetime_ps": 77, "percent_of_heat": 3.5}, {"branch": 2, "at": "q = (1/11, 0, 1/11)", "equivalent_wavevectors": 12, "frequency_cm-1": 25, "speed_km_per_s": 2.9, "lifetime_ps": 37, "percent_of_heat": 3.4}, {"branch": 1, "at": "q = (1/11, 0, 0)", "equivalent_wavevectors": 6, "frequency_cm-1": 15, "speed_km_per_s": 2.3, "lifetime_ps": 97, "percent_of_heat": 3.2}, {"branch": 2, "at": "q = (1/11, 0, 0)", "equivalent_wavevectors": 6, "frequency_cm-1": 20, "speed_km_per_s": 3.0, "lifetime_ps": 52, "percent_of_heat": 2.8}, {"branch": 1, "at": "q = (1/11, 0, 2/11)", "equivalent_wavevectors": 12, "frequency_cm-1": 31, "speed_km_per_s": 2.7, "lifetime_ps": 26, "percent_of_heat": 1.6}, {"branch": 3, "at": "q = (1/11, 1/11, 0)", "equivalent_wavevectors": 6, "frequency_cm-1": 61, "speed_km_per_s": 5.1, "lifetime_ps": 12, "percent_of_heat": 1.4}], "heat_capacity_weighted_anharmonic_linewidth_percent_of_frequency": 2.7, "cubic_forces_at_classical_thermal_displacements_percent_of_harmonic": 23, "four_phonon_percent_of_heat_carrying_phonons_scattering": 9, "tunnelling_percent_of_conductivity": 6}, "ground_state": {"method": "r²SCAN+U", "program": "dft", "energy_above_hull_meV_per_atom": 25, "magnetic_order": "antiferromagnetic", "kind_of_order_is_decided_in_this_method": false}, "notes_on_the_results": {"notes": ["The conductivity would be 10% higher without four-phonon scattering, and unchanged in the relaxation-time approximation.", "Our own correction for the longest sound waves, which phono3py's mesh samples poorly, gives 10% of the conductivity.", "The grains' walls are taken to scatter every phonon. The conductivity in grains includes 0.32 W/(m K) of tunnelling, which was calculated again with the walls' scattering added to the modes' widths. The values by axis within one grain include tunnelling.", "Tunnelling isn't calculated again for the mean values without four-phonon scattering and with one isotope of each element, but is held at 0.32 W/(m K).", "By the fitted force constants, the lowest optical mode at Γ is 93 cm⁻¹, with 62% of its kinetic energy on F and 38% on Cd; and the lowest mode of the waves that double the cell, at L, is 48 cm⁻¹, with 54% of its kinetic energy on Cd, 30% on Co and 15% on F. A mode can be low because its atoms are heavy, so these shares needn't show which atom is held most loosely.", "A separate calculation of its harmonic spectrum, by frozen waves, found no imaginary mode at its own wavevectors.", "The remaining notes are on the crystal's structure and ground state.", "The magnetic order is undecided, since the lowest states are too close to rank with confidence.", "The gap depends on the order: in r²SCAN+U and on the same k-points, another state, with a net moment of 6.0 μB per formula unit, has a gap that is 0.12 eV narrower."]}, "run_times": {"this_property": ["Drawing of randomly displaced supercells: 2 s on 4 vCPUs (AMD EPYC).", "r²SCAN+U single point, 56 runs (spin-polarised): from 27 s (54 atoms, 2×2×2 k-mesh) to 3.1 min (72 atoms, 2×2×2 k-mesh) on 16 vCPUs, summing to 70 min.", "PBEsol+U single point, 5 runs (18 atoms, spin-polarised): from 6 s (48 k-points) to 20 s (196 k-points) on 4 vCPUs (Intel Xeon), summing to 50 s.", "PBEsol+U search for the lowest filling of the orbitals, 2 runs (18 atoms, 12 k-points, spin-polarised, light settings): 5 to 33 s each on 4 vCPUs (Intel Xeon).", "PBEsol+U relaxation (18 atoms, 48 k-points, spin-polarised, 5 steps): 16 s on 4 vCPUs (Intel Xeon).", "PBEsol+U single point with band energies (18 atoms, 196 k-points, bands at 51 k-points, spin-polarised): 17 s on 16 vCPUs (Intel Xeon).", "PBEsol+U single point with band energies (18 atoms, 196 k-points, bands at 3 k-points, spin-polarised): 20 s on 4 vCPUs (Intel Xeon).", "PBEsol+U DFPT permittivity and Born charges with their ground state (18 atoms, 75 k-points, further k-points of its own for the field's response, spin-polarised): 87 s on 16 vCPUs (Intel Xeon).", "phono3py and FourPhonon, phonon Boltzmann transport with three-phonon scattering and randomly sampled four-phonon processes, after a fit of force constants to given forces (9 atoms, 1,331 three-phonon q-points): 5.3 min on 16 vCPUs (AMD EPYC).", "Together these used 21 vCPU-hours."]}}